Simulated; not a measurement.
{"formula": "Mn2Fe", "space_group": "P-62m", "property": "magnetic ground state among collinear orders", "method": {"name": "r²SCAN", "program": "dft", "known_error": "On metals of V to Ni other than oxides and halides in our tests, it told rightly whether a magnet has a net moment or is an antiferromagnet in 82 of 96, made strong magnets' net moments 14% too large on average, and gave moments to 13 of 22 that have no magnetic order. Its competing phases and elements may have used any of our builds. Put on one zero, their energies agreed within 0.13 meV per atom in nine of ten, but about one magnetic run in fifty ended in another state."}, "notes": ["The moments are spins alone, and a site's is that within a sphere whose radius is about 0.4 of its atom's shortest bond.", "A label such as Mn1 counts that element's sites, in the structure's order.", "Moments that are too large can reverse the polarisation's sign, as they do in iron.", "r²SCAN puts the magnetic metals Cr, Fe and Co too low in energy beside many of their compounds, so one that has been made can seem unstable, most of all where that element is among its competing phases.", "In our tests r²SCAN made most magnetic metals' net moments too large, a few by over half. A weak moment can be several times too large, and even a large one may not be real.", "r²SCAN's large moments on Mn made several metals' volumes over 5% too large in our tests."], "caution": "Some of these results are doubtful; see the notes after them.", "structure": {"cell": {"a": 7.42, "c": 2.626}, "sites": [["Mn", "3f", 0.3554, 0, 0], ["Mn", "3g", 0.6901, 0, 0.5], ["Fe", "1a", 0, 0, 0], ["Fe", "2d", "1/3", "2/3", 0.5]], "relaxed_in": "r²SCAN", "starting_structure": "a calculated one from the Alexandria database"}, "values": {"magnetic_order": "ferromagnetic", "kind_of_order_is_decided_in_this_method": true, "net_moment_μB_per_formula_unit": 10.11, "magnetisation_T": 2.82, "site_moments_μB": {"Mn1": 3.65, "Mn2": 3.61, "Fe1": 2.9, "Fe2": 2.91}, "spin_polarisation_at_fermi_level_percent": -13, "list_of_orders": [{"order": "parallel spins", "energy_meV_per_magnetic_atom": -64}, {"order": "spins opposed in none of the Fe2–Mn2 pairs at 2.57 Å, none of the Fe1–Mn2 pairs at 2.63 Å, 1/3 of the Fe1–Mn1 pairs at 2.68 Å and 1/3 of the Mn1–Mn2 pairs at 2.79 Å", "energy_meV_per_magnetic_atom": -34}, {"order": "spins opposed in 1/3 of the Fe2–Mn2 pairs at 2.57 Å, 1/3 of the Fe1–Mn2 pairs at 2.63 Å, none of the Fe1–Mn1 pairs at 2.68 Å and 1/3 of the Mn1–Mn2 pairs at 2.79 Å", "energy_meV_per_magnetic_atom": -33}, {"order": "spins opposed in none of the Fe2–Mn2 pairs at 2.57 Å, all of the Fe1–Mn2 pairs at 2.63 Å, all of the Fe1–Mn1 pairs at 2.68 Å and none of the Mn1–Mn2 pairs at 2.79 Å", "energy_meV_per_magnetic_atom": 0}, {"order": "spins opposed in all of the Fe2–Mn2 pairs at 2.57 Å, half of the Fe1–Mn2 pairs at 2.63 Å, all of the Fe1–Mn1 pairs at 2.68 Å and half of the Mn1–Mn2 pairs at 2.79 Å", "energy_meV_per_magnetic_atom": 5.9}, {"order": "Fe opposed to Mn (spins opposed in all of the Fe2–Mn2 pairs at 2.57 Å, all of the Fe1–Mn2 pairs at 2.63 Å, all of the Fe1–Mn1 pairs at 2.68 Å and none of the Mn1–Mn2 pairs at 2.79 Å)", "energy_meV_per_magnetic_atom": 165}]}, "ground_state": {"method": "r²SCAN", "program": "dft", "energy_above_hull_meV_per_atom": 151}, "notes_on_the_results": {"notes": ["By their coarse meshes of k-points, the list's energies can be several meV off.", "The polarisation is averaged over about 0.1 eV, and is negative since it favours the minority spin.", "Another structure of this formula, one from Alexandria in space group I4/mmm, lies 100 meV per atom below the crystal.", "This is the lowest state found from 71 collinear starts. The list's distances and energies, per Mn or Fe atom, are from rougher runs with fewer k-points, on the structure relaxed from parallel spins. With the two compared states relaxed and with the full k-points, the best other state lies 26 meV per Mn or Fe atom higher. The list leaves out further states, from −16.6 up.", "It isn't a half-metal: the minority spin has a gap of 0.41 eV, but the Fermi level lies 0.07 eV below it."]}}